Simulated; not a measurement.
{"formula": "Sb2TeS2", "space_group": "C2/m", "property": "spin–orbit splittings at the band edges", "method": {"name": "r²SCAN with spin–orbit coupling", "program": "dft", "known_error": "In our tests on 11 semiconductors with no atom heavier than tellurium, r²SCAN's split-off energies were typically 5% under the measured ones (in Carrier and Wei, arXiv:cond-mat/0403409), while its gaps are usually too narrow, and its spin splittings have had only one test against measurement (Sakano et al., arXiv:1205.3005)."}, "notes": ["The bands, and so the gap, were made self-consistent with spin–orbit coupling, with no atom moved.", "The crystal has an inversion, which with time reversal keeps every level twofold, so no band's spins are split.", "Coordinates of k are in the reciprocal axes of the conventional cell.", "The remaining notes are on the crystal's structure and ground state.", "Without spin–orbit coupling, a narrow gap in r²SCAN+rVV10 of a compound of Sb, Te, Hg or Tl can be too wide as well as too narrow.", "With spin–orbit coupling a gap in r²SCAN+rVV10 is usually too narrow, so it needn't be nearer the real one than the gap without."], "caution": "The crystal's structure or ground state is in some doubt; see the notes after the results.", "values": {"r²SCAN_gap_without_the_coupling_eV": 0.64, "r²SCAN_gap_with_the_coupling_eV": 0.5, "valence_top_at": "near k = (0.25, 0, −0.5)", "conduction_bottom_at": "near k = (0.33, 0, 0.31)", "valence_spin_splitting_meV": 0, "valence_spin_splitting_coefficient_α_eV_Å": 0, "conduction_spin_splitting_meV": 0, "conduction_spin_splitting_coefficient_α_eV_Å": 0}, "structure": {"cell": {"a": 20.383, "b": 3.92, "c": 8.833, "beta": 121.27}, "sites": [["Sb", "4i", 0.1386, 0, 0.3839], ["Sb", "4i", 0.3423, 0, 0.1831], ["Te", "4i", 0.2728, 0, 0.7183], ["S", "4i", 0.0875, 0, 0.8503], ["S", "4i", 0.4202, 0, 0.5122]], "relaxed_in": "r²SCAN+rVV10", "starting_structure": "a calculated one from the Alexandria database"}, "ground_state": {"method": "r²SCAN+rVV10", "program": "dft", "energy_above_hull_meV_per_atom": 115, "magnetic_order": "none"}, "notes_on_the_results": {"notes": ["Without the coupling, neither edge is a threefold level that lies clear of the other bands, so no split-off energy is given.", "The remaining notes are on the crystal's structure and ground state.", "The crystal's relaxation moved far from the starting structure.", "Another structure of this formula, one built by analogy with a form of Sb₂TeSe₂, in space group R3m, whose strongest bonds, judged by their lengths, form layers, lies 72 meV per atom below the crystal."]}, "run_times": {"this_property": ["r²SCAN single point, 2 runs (10 atoms): 9 s (36 k-points) and 20 s (160 k-points) on 4 vCPUs (AMD EPYC).", "r²SCAN single point with band energies (10 atoms, 80 k-points, bands at 147 k-points): 13 s on 16 vCPUs (AMD EPYC).", "r²SCAN single point with band energies, 2 runs (10 atoms, 80 k-points): 17 s (bands at 22 k-points) and 24 s (bands at 47 k-points) on 4 vCPUs (AMD EPYC).", "r²SCAN+SOC single point with band energies (10 atoms, 60 k-points, with a search for the band edges over many further k-points): 15 s on 16 vCPUs (AMD EPYC).", "Together these used 12 vCPU-minutes."]}}